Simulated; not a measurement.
{"formula": "SrPt2As2", "space_group": "P2_1/c", "property": "band gap", "method": {"name": "HSE06, without phonons or spin–orbit coupling", "program": "dft", "known_error": "In our tests HSE06 closed several narrow gaps, of up to 0.3 eV, and an optical one of 0.75 eV. A zero can also be false where the real crystal has a lower symmetry."}, "values": {"band_gap_eV": 0.0, "band_gap_with_spin_orbit_eV": null}, "measured": ["Measured on SrPt2As2 (CaBe2Ge2 type, P4/nmm): band gap 0 eV (a metal, no gap)."], "structure": {"cell": {"a": 9.931, "b": 4.529, "c": 8.904, "beta": 90.67}, "sites": [["Sr", "4e", 0.2468, 0.2378, 0.1269], ["Pt", "4e", 0.1186, 0.7469, 0.374], ["Pt", "4e", 0.4982, 0.6673, 0.1423], ["As", "4e", -0.0013, 0.7446, 0.1232], ["As", "4e", 0.3718, 0.7009, 0.3868]], "relaxed_in": "r²SCAN", "starting_structure": "a calculated one from the Materials Project"}, "ground_state": {"method": "r²SCAN", "program": "dft", "energy_above_hull_meV_per_atom": 65, "band_gap_eV": 0.0, "band_gap_with_spin_orbit_eV": 0.0, "magnetic_order": "none"}, "notes_on_the_results": {"notes": ["HSE06 with spin–orbit coupling wasn't run, since so plain a metal would have no gap with it either."]}, "run_times": {"this_property": ["HSE06 single point with band energies (20 atoms, 48 k-points, bands at 12 k-points): 6.7 min on 32 vCPUs (Intel Xeon)."]}}